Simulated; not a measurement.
{"formula": "MgIn2GeN4", "space_group": "I-42m", "property": "lattice thermal conductivity", "of": {"temperature_K": 600}, "method": {"name": "the phonons' Boltzmann equation with three-phonon, four-phonon and isotope scattering, and wave-like tunnelling between branches, on forces from r²SCAN", "program": "The DFT code, phono3py 4.13 and FourPhonon 1.3, with our own scripts for the force constants", "known_error": "In our test of r²SCAN near 300 K on 44 crystals that are bonded in three dimensions, it lay typically 13% above single crystals' measured values and 50% above polycrystals', and one in ten was off by a factor of 2."}, "notes": ["The conductivity is a mean over directions, for the perfect lattice as it is at 0 K, whether or not that survives to this temperature.", "The force constants were fitted to the forces in 140 randomly displaced supercells, with Born charges found by perturbation theory with r²SCAN.", "The strongest bonds set the cubic forces' share, which says little of a loosely held atom.", "The carriers' medians are weighted by the heat that each mode carries, and that of the free path needn't be the product of the other two. These medians follow whichever modes still carry the heat, so more scattering can raise them.", "Branches are counted from the lowest at each wavevector.", "The phonons' mesh has 1,210 wavevectors, and a listed mode's share of the heat is that of all its equivalent wavevectors together. The modes nearest Γ also stand for the longer waves that the mesh misses, so their shares, and those of the lowest frequencies, depend on the mesh.", "Tunnelling between branches is in the conductivity, and is left out of the shares of the heat and of the medians.", "The grains' walls are taken to scatter every phonon. The values by axis within one grain include tunnelling.", "The crystal is taken as perfectly ordered, and any mixing of its elements on one kind of site, as in a solid solution, would usually lower the conductivity, and greatly if their masses differ widely.", "Wavevectors q are in the reciprocal axes of the conventional cell.", "The remaining notes are on the crystal's structure and ground state.", "The gap in r²SCAN is typically 20 to 30% too narrow, by our tests."], "structure": {"cell": {"a": 4.838, "c": 9.295}, "sites": [["Mg", "2a", 0, 0, 0], ["In", "4d", 0, 0.5, 0.25], ["Ge", "2b", 0, 0, 0.5], ["N", "8i", 0.2295, 0.2295, 0.3891]], "relaxed_in": "r²SCAN", "starting_structure": "a calculated one from the Alexandria database"}, "values": {"conductivity_W_per_m_K": 26, "conductivity_by_axis_W_per_m_K": {"a": 27, "b": 27, "c": 25}, "isotopically_pure_conductivity_W_per_m_K": 27, "conductivity_in_100_nm_grains_W_per_m_K": 12, "conductivity_by_axis_within_one_100_nm_grain_W_per_m_K": {"a": 13, "b": 13, "c": 11}, "frequency_below_which_heat_is_carried_in_100_nm_grains_cm-1": {"50%": 97, "90%": 196}, "percent_of_heat_by_the_lowest_three_branches_in_100_nm_grains": 70, "lattice_thermal_diffusivity_mm2_per_s": 9.4, "isochoric_heat_capacity_MJ_per_m3_K": 2.79, "heat_carriers": {"median_free_path_nm": 110, "median_speed_km_per_s": 3.4, "median_lifetime_ps": 29, "percent_of_heat_capacity_that_carries_half_the_heat": 1.1}, "frequency_below_which_heat_is_carried_cm-1": {"50%": 80, "90%": 146}, "percent_of_heat_by_frequency_cm-1": {"0 to 40": 16, "40 to 60": 16, "60 to 80": 17, "80 to 100": 23, "100 to 120": 10, "120 to 140": 6, "140 to 160": 3, "160 to 180": 2, "180 to 200": 2, "over 200": 4}, "percent_of_heat_by_branch": {"1": 29, "2": 28, "3": 27, "4": 5, "5": 2, "6": 1, "7 to 24": 8}, "modes_that_carry_the_most_heat": [{"branch": 3, "at": "q = (1/11, 0, 1/5)", "equivalent_wavevectors": 8, "frequency_cm-1": 63, "speed_km_per_s": 6.3, "lifetime_ps": 63, "percent_of_heat": 4.0}, {"branch": 3, "at": "q = (1/11, 0, 0)", "equivalent_wavevectors": 4, "frequency_cm-1": 38, "speed_km_per_s": 5.9, "lifetime_ps": 110, "percent_of_heat": 3.3}, {"branch": 2, "at": "q = (1/11, 0, 0)", "equivalent_wavevectors": 4, "frequency_cm-1": 26, "speed_km_per_s": 4.0, "lifetime_ps": 230, "percent_of_heat": 3.1}, {"branch": 1, "at": "q = (1/11, 0, 0)", "equivalent_wavevectors": 4, "frequency_cm-1": 23, "speed_km_per_s": 3.6, "lifetime_ps": 250, "percent_of_heat": 2.7}, {"branch": 3, "at": "q = (1/11, 1/11, 1/5)", "equivalent_wavevectors": 8, "frequency_cm-1": 80, "speed_km_per_s": 6.5, "lifetime_ps": 39, "percent_of_heat": 2.3}, {"branch": 3, "at": "q = (0, 0, 1/5)", "equivalent_wavevectors": 2, "frequency_cm-1": 42, "speed_km_per_s": 5.8, "lifetime_ps": 120, "percent_of_heat": 2.0}, {"branch": 3, "at": "q = (2/11, 1/11, 1/5)", "equivalent_wavevectors": 16, "frequency_cm-1": 103, "speed_km_per_s": 5.8, "lifetime_ps": 26, "percent_of_heat": 2.0}, {"branch": 3, "at": "q = (1/11, 1/11, 0)", "equivalent_wavevectors": 4, "frequency_cm-1": 56, "speed_km_per_s": 6.1, "lifetime_ps": 64, "percent_of_heat": 1.8}], "heat_capacity_weighted_anharmonic_linewidth_percent_of_frequency": 0.97, "cubic_forces_at_classical_thermal_displacements_percent_of_harmonic": 22, "four_phonon_percent_of_heat_carrying_phonons_scattering": 9, "tunnelling_percent_of_conductivity": 1}, "ground_state": {"method": "r²SCAN", "program": "dft", "energy_above_hull_meV_per_atom": 40, "magnetic_order": "none"}, "notes_on_the_results": {"notes": ["The conductivity would be 10% higher without four-phonon scattering, and 2% lower in the relaxation-time approximation.", "Our own correction for the longest sound waves, which phono3py's mesh samples poorly, gives 11% of the conductivity.", "By the fitted force constants, the lowest optical mode at Γ is 143 cm⁻¹, moving the atoms mostly along c, with 97% of its kinetic energy on In; and the lowest mode of the waves that double the cell, at q = (1/2, 1/2, 0), is 89 cm⁻¹, moving the atoms mostly along c, with 77% of its kinetic energy on In and 10% on N. A mode can be low because its atoms are heavy, so these shares needn't show which atom is held most loosely.", "A separate calculation of its harmonic spectrum, by frozen waves, found no imaginary mode at its own wavevectors."]}, "run_times": {"this_property": ["Drawing of randomly displaced supercells: 1 s on 4 vCPUs (Intel Xeon).", "r²SCAN single point, 134 runs: from 12 s (24 atoms, 18 k-points) to 30 s (40 atoms, 12 k-points) on 4 vCPUs (AMD EPYC), summing to 45 min.", "r²SCAN single point, 10 runs: from 9 s (40 atoms, 16 k-points) to 20 s (40 atoms, 36 k-points) on 16 vCPUs (AMD EPYC), summing to 2.3 min.", "r²SCAN DFPT permittivity and Born charges with their ground state (8 atoms, 200 k-points, further k-points of its own for the field's response): 33 s on 16 vCPUs (AMD EPYC).", "phono3py and FourPhonon, phonon Boltzmann transport with three-phonon scattering and randomly sampled four-phonon processes, after a fit of force constants to given forces (8 atoms, 1,210 three-phonon q-points): 2.8 min on 16 vCPUs (AMD EPYC).", "Together these used 4.5 vCPU-hours."]}}